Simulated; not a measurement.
{"formula": "PbBiO2Cl", "space_group": "Cmcm", "property": "an insulator's gap by GW with its levels iterated, and r²SCAN's screening held", "method": {"name": "evGW₀, starting from the crystal as relaxed in r²SCAN", "program": "VASP 6.6.1; our DFT code", "as_run": ["evGW₀, by VASP on top of our DFT code's G₀W₀, on the structure that r²SCAN relaxed in our DFT code, without spin–orbit coupling or phonons. The levels in G are iterated, while the orbitals and the screening stay r²SCAN's."], "by_quantity": ["band gap, least direct gap: evGW₀"], "in_general": "The quasiparticle levels are put back into the Green's function until they reproduce themselves, while the orbitals and the screening stay r²SCAN's. That suits s and p semiconductors, and fails where r²SCAN's bands are poor. Spin–orbit coupling and phonons are left out. On nine simple solids it missed measured gaps, with phonons' effect removed, by 0.1 eV on average and 0.4 at worst. Our DFT code calculates the first step and VASP the further cycles. Our own scripts extrapolate the first step in plane waves and k-points, add the cycles' change, and interpolate onto denser bands."}, "notes": ["evGW₀, by VASP on top of our DFT code's G₀W₀, on the structure that r²SCAN relaxed in our DFT code, without spin–orbit coupling or phonons. The levels in G are iterated, while the orbitals and the screening stay r²SCAN's."], "values": {"band_gap_by_evGW₀_in_eV": 3.62, "least_direct_gap_by_evGW₀_in_eV": 3.62}, "structure": {"cell": {"a": 5.649, "b": 12.501, "c": 5.592}, "sites": [["Pb", "4c", 0, 0.1064, 0.25], ["Bi", "4c", 0, 0.4118, 0.25], ["O", "8e", 0.2634, 0, 0], ["Cl", "4c", 0, 0.7549, 0.25]], "relaxed_in": "r²SCAN", "starting_structure": "a measured one from the Crystallography Open Database"}, "notes_on_the_results": {"notes": ["Band gap by evGW₀: 3.62 eV, direct, at Γ. Other k-points, in another valley or along a flat band, lie so near an edge in energy that whether the gap is direct is too close to tell. Taken at face value, the valence band is about as high at a point near k = (0.17, 0, 0.17) as at Γ. In r²SCAN the valence-band top lies elsewhere, at a point near k = (0.58, 0, 0.42). Here k is in the reciprocal axes of the conventional cell.", "Between the two edge states r²SCAN gives a gap of 2.58 eV, one step of GW from it gives 3.51 and evGW₀ gives 3.62.", "One step keeps only the share Z of the correction, 0.77 at the top and 0.83 at the bottom, and iterating the levels restores part of the rest.", "Convergence: the first step is our DFT code's, extrapolated in its k-mesh and basis, with a remainder that is fitted to higher cutoffs in small cells. What the cycles add to it is VASP's, on 15 k-points with the screening cut off at 100 eV. The numerical error is about ±0.13 eV, its largest part from the first step's extrapolations.", "Spin–orbit coupling narrows r²SCAN's gap by 0.19 eV, which isn't included."], "on_the_method": {"caveats": ["The numerical error is about ±0.13 eV, its largest part from the first step's extrapolations."], "uncertainty_of_the_calculation": {"band gap": "0.13 eV"}}}, "run_times": {"this_calculation": ["Our DFT code, G₀W₀@r²SCAN quasiparticle energies with their ground state, 4 runs (10 atoms): from 7 s (4 k-points, 496 bands, 100 eV screening cutoff) to 23 s (4 k-points, 1,014 bands, 165 eV screening cutoff) on 4 vCPUs, summing to 60 s.", "Our DFT code, G₀W₀@r²SCAN quasiparticle energies with their ground state, 2 runs (10 atoms): 16 s (48 k-points, 496 bands, 100 eV screening cutoff) and 27 s (4 k-points, 1,944 bands, 260 eV screening cutoff) on 16 vCPUs.", "Our DFT code, r²SCAN single point with band energies, 3 runs (10 atoms, 48 k-points): from 5 s (bands at 4 k-points) to 6 s (bands at 14 k-points) on 4 vCPUs (AMD EPYC), summing to 16 s.", "Our DFT code, r²SCAN+SOC single point with band energies (10 atoms, 48 k-points, with a search for the band edges over many further k-points): 24 s on 16 vCPUs (AMD EPYC)."]}}